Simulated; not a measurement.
{"formula": "CsH", "space_group": "Fm-3m", "property": "surface energy and band edges", "of": {"face": "(1 1 0)", "termination": "CsH, with CsH at 2.22 Å beneath it as cut"}, "method": {"name": "r²SCAN+rVV10 on a slab, with HSE06 for the band edges that are marked so", "program": "dft", "known_error": "In our tests on ten faces, ionisation energies were on average 0.4 eV off in HSE06 and 0.8 in r²SCAN, and up to 1.1 and 1.7 too low (MgO), and seven faces' affinities 0.3 and 0.4 eV off on average, and up to 0.9 and 1.2; the surface energy is untested."}, "notes": ["The band edges are the crystal's own, and leave out the face's states in the gap.", "The cut breaks 14.3 Cs–H (3.14 Å) bonds per nm², for the two new faces together.", "The slab is bare and stoichiometric. A learned potential (PET-OMat) chose its cut and starting positions, from which r²SCAN+rVV10 relaxed it, with its middle held. A reconstruction may have been missed.", "The remaining notes are on the crystal's structure and ground state.", "A real form can lie above another if it is made at high pressure or temperature. DFT can also misrank two forms, as r²SCAN puts rutile above anatase, and hcp Co above bcc.", "The gap in r²SCAN+rVV10 is typically 20 to 30% too narrow, by our tests."], "values": {"surface_energy_J_per_m2": 0.29, "ionisation_energy_eV": 3.42, "electron_affinity_eV": 0.88, "ionisation_energy_hse06_eV": 3.83, "electron_affinity_hse06_eV": 0.61, "gap_at_face_eV": 2.23, "filled_surface_states_above_valence_top_eV": 0.31, "tensile_surface_stress_averaged_over_directions_N_per_m": 0.1, "outer_atoms_move_out_from_slab_middle_A": {"Cs": -0.04, "H": -0.15}}, "structure": {"cell": {"a": 6.288}, "sites": [["Cs", "4a", 0, 0, 0], ["H", "4b", 0.5, 0.5, 0.5]], "relaxed_in": "r²SCAN+rVV10", "starting_structure": "a measured one from the Crystallography Open Database", "slab": {"atoms": 20, "thickness_A": 22.2, "surface_cell": {"a": 4.45, "b": 6.29, "gamma": 90.0}}}, "ground_state": {"method": "r²SCAN+rVV10", "program": "dft", "energy_above_hull_meV_per_atom": 6, "magnetic_order": "none"}, "notes_on_the_results": {"notes": ["Another cut of this face gives 0.25 J/m².", "The remaining notes are on the crystal's structure and ground state.", "The crystal lies 6 meV per atom above another structure of this formula, one from the Materials Project in space group Pm-3m."]}, "run_times": {"this_property": ["The learned potential PET-OMat, first guess at the structure, which DFT may not use (2 atoms): 9 s on 4 vCPUs (AMD EPYC).", "The learned potential PET-OMat, screening and relaxations of candidate slabs, 3 runs (at most 128 atoms): from 24 s (1 face) to 64 s (8 faces) on 16 vCPUs (AMD EPYC), summing to 1.9 min.", "r²SCAN+rVV10 relaxation in a fixed cell, 2 runs (16 k-points, cell with vacuum): 18 s (14 atoms, 2 steps) and 20 s (10 atoms, 4 steps) on 4 vCPUs (Intel Xeon).", "r²SCAN+rVV10 relaxation in a fixed cell, 8 runs (cell with vacuum): from 6 s (14 atoms, 12 k-points, 4 steps) to 45 s (40 atoms, 6 k-points, 3 steps) on 16 vCPUs (Intel Xeon), summing to 2.8 min.", "r²SCAN+rVV10 single point, 15 runs: from 6 s (2 atoms, 200 k-points) to 39 s (20 atoms, 20 k-points, cell with vacuum) on 4 vCPUs (Intel Xeon), summing to 3.8 min.", "r²SCAN+rVV10 single point, 4 runs (cell with vacuum): from 9 s (24 atoms, 15 k-points) to 29 s (40 atoms, 12 k-points) on 16 vCPUs (Intel Xeon), summing to 61 s.", "r²SCAN+rVV10 single point with band energies, 5 runs (cell with vacuum): from 7 s (14 atoms, 25 k-points, bands at 23 k-points) to 50 s (40 atoms, 12 k-points, bands at 16 k-points) on 16 vCPUs, summing to 2.1 min.", "r²SCAN+rVV10 single point with band energies (2 atoms, 5×5×5 k-mesh, bands at 1 k-point): 6 s on 4 vCPUs (Intel Xeon).", "HSE06 single point with band energies (2 atoms, 5×5×5 k-mesh, bands at 1 k-point): 6 s on 16 vCPUs (AMD EPYC).", "HSE06 single point, 5 runs (cell with vacuum): from 6 s (10 atoms, 9 k-points) to 26 s (28 atoms, 4 k-points) on 16 vCPUs, summing to 86 s.", "Together these used 2.8 vCPU-hours.", "These runs were for 5 cuts of its faces together."]}}